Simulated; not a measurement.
{"formula": "CrNi12Cu3", "space_group": "P4/mmm", "property": "relaxed structure and formation energy", "method": {"name": "r²SCAN", "program": "dft", "known_error": "On magnetic metals in our tests, it missed measured formation enthalpies by 0.08 eV per atom and volumes by 2% on average. Its competing phases and elements may have used any of our builds. Put on one zero, their energies agreed within 0.13 meV per atom in nine of ten, but about one magnetic run in fifty ended in another state."}, "notes": ["A learned potential took the relaxation's first steps, and DFT finished it. No distortion of lower symmetry was looked for, except any that an order of spins or orbitals brings, so the crystal may be unstable against one.", "The hull is built from a list of measured and predicted phases of these elements, in the same method. Most of those were relaxed by a learned potential and then loosely by DFT, which in a few left the potential's cell as it was.", "In our tests the cohesive energies of 22 transition metals missed by 0.4 eV per atom on average, and a compound carries its elements' errors in proportion.", "The states at the Fermi level are averaged over about 0.1 eV.", "A label such as Ni1 counts that element's sites, in the structure's order.", "The formation energy is relative to antiferromagnetic bcc Cr, ferromagnetic fcc Ni and fcc Cu.", "Our list of phases has no other structure of this formula, so none was compared.", "r²SCAN puts the magnetic metals Cr, Fe and Co too low in energy beside many of their compounds, so one that has been made can seem unstable, most of all where that element is among its competing phases. In our tests, the formation energies of CoSb, Co₂P, Zr₂Co, HfCo₂, FeGe, FeSi and Cr₃Si lay about 0.1 to 0.2 eV per atom above measured ones, but those of Pt's alloys with Cr or Fe (CrPt₃, FePt, FePt₃ and Fe₃Pt) lay about as far below.", "r²SCAN can give a metal moments that are too large, or that the real one lacks, and can choose the wrong order."], "caution": "Some of these results are doubtful; see the notes after them.", "values": {"formation_energy_eV_per_atom": 0.045, "energy_above_hull_meV_per_atom": 45, "cohesive_energy_eV_per_atom": 4.39, "band_gap_eV": 0.0, "states_at_fermi_level_per_eV_per_atom": 0.86, "unenhanced_sommerfeld_coefficient_mJ_per_K2_per_mol_of_atoms": 2.02, "density_g_per_cm3": 9.13, "volume_Å3_per_atom": 10.76, "magnetic_order": "ferrimagnetic", "kind_of_order_is_decided_in_this_method": false, "net_moment_μB_per_formula_unit": 6.01, "dimensions_of_bonding": 3, "is_polar": false, "nearest_neighbours_Å": {"Ni–Cu": 2.47, "Ni–Ni": 2.47, "Cr–Ni": 2.48}, "neighbours": {"Cr": "12 Ni (4 at 2.48 and 8 at 2.49 Å) [cuboctahedron]", "Ni1": "4 Cr at 2.48 Å and 8 Ni at 2.49 Å [cuboctahedron]", "Ni2, Ni3 and Ni5": "8 Ni at 2.47 to 2.48 Å and 4 Cu at 2.47 to 2.48 Å [cuboctahedron]", "Ni4": "8 Ni (6 at 2.48 and 2 at 2.49 Å), 2 Cu at 2.48 Å and 2 Cr at 2.49 Å [cuboctahedron]", "Cu1 and Cu2": "12 Ni at 2.47 to 2.48 Å [cuboctahedron]"}, "shortest_distances_of_other_pairs_Å": {"Cu–Cu": 3.48, "Cr–Cr": 3.5, "Cr–Cu": 3.53}, "lowest_mixture_of_other_formulas": [{"formula": "Ni", "share_of_atoms": 0.75}, {"formula": "Cu", "share_of_atoms": 0.188}, {"formula": "Cr", "share_of_atoms": 0.062}], "energy_above_that_mixture_meV_per_atom": 45}, "structure": {"cell": {"a": 3.504, "c": 14.023}, "sites": [["Cr", "1a", 0, 0, 0], ["Ni", "1c", 0.5, 0.5, 0], ["Ni", "1d", 0.5, 0.5, 0.5], ["Ni", "2h", 0.5, 0.5, 0.2509], ["Ni", "4i", 0, 0.5, 0.126], ["Ni", "4i", 0, 0.5, 0.3756], ["Cu", "1b", 0, 0, 0.5], ["Cu", "2g", 0, 0, 0.2516]], "relaxed_in": "r²SCAN", "before_relaxation": {"source": "a calculated one from the Alexandria database", "space_group": "P4/mmm", "cell": {"a": 3.535, "c": 14.167}, "sites": [["Cr", "1a", 0, 0, 0], ["Ni", "1c", 0.5, 0.5, 0], ["Ni", "1d", 0.5, 0.5, 0.5], ["Ni", "2h", 0.5, 0.5, 0.2495], ["Ni", "4i", 0, 0.5, 0.1225], ["Ni", "4i", 0, 0.5, 0.3748], ["Cu", "1b", 0, 0, 0.5], ["Cu", "2g", 0, 0, 0.2498]]}}, "notes_on_the_results": {"notes": ["The magnetic order is undecided, since the lowest states are too close to rank with confidence."]}, "run_times": {"relaxation_and_ground_state": ["The learned potential PET-OMat, first guess at the structure, which DFT may not use (16 atoms): 11 s on 4 vCPUs (Intel Xeon).", "r²SCAN single point, 6 runs (16 atoms): from 27 s (196 k-points, light settings) to 75 s (256 k-points, spin-polarised, light settings) on 4 vCPUs (Intel Xeon), summing to 4.6 min.", "r²SCAN single point, 11 runs (spin-polarised): from 23 s (16 atoms, 432 k-points, light settings) to 6.1 min (64 atoms, 108 k-points, light settings) on 16 vCPUs, summing to 20 min.", "r²SCAN relaxation, 2 runs (spin-polarised): 68 s (32 atoms, 128 k-points, 4 steps) and 76 s (16 atoms, 256 k-points, 5 steps) on 16 vCPUs (Intel Xeon).", "r²SCAN single point with band energies (32 atoms, 600 k-points, bands at 85 k-points, spin-polarised): 2.7 min on 16 vCPUs (Intel Xeon).", "Together these used 7.0 vCPU-hours."]}}